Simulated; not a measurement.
{"formula": "CsHgF3", "space_group": "Pm-3m", "property": "refractive index and optical absorption", "method": {"name": "r²SCAN by independent particles, moved to HSE06's gap, without excitons, local fields, phonons or spin–orbit coupling", "program": "dft", "known_error": "In our tests on 54 crystals with direct gaps over 1.2 eV, it missed the refractive index measured below the gap by 3% on average, while Abbe numbers were about a quarter too high, and absorption near the edge was often only half the measured."}, "notes": ["The onsets share the error of HSE06's gap. In our tests on 150 semiconductors to which it gave 1 to 4 eV, HSE06 missed the measured gap by 0.3 eV on average, and was up to about 1 eV too narrow in ionic ones.", "The remaining notes are on the crystal's structure and ground state.", "The gap of a halide in r²SCAN is typically 25 to 35% too narrow, by our tests.", "With spin–orbit coupling a gap in r²SCAN is usually too narrow, so it needn't be nearer the real one than the gap without."], "caution": "Some of these results are doubtful; see the notes after them.", "structure": {"cell": {"a": 4.586}, "sites": [["Cs", "1a", 0, 0, 0], ["Hg", "1b", 0.5, 0.5, 0.5], ["F", "3c", 0, 0.5, 0.5]], "relaxed_in": "r²SCAN", "starting_structure": "a calculated one from the Alexandria database"}, "values": {"refractive_index_at_long_wavelengths": 1.67, "electronic_permittivity": 2.78, "refractive_index_at_589_nm": 1.69, "abbe_number": null, "onset_of_direct_absorption_at_1_per_μm_eV": 4.86, "onset_above_band_gap_eV": 2.43, "onset_of_direct_absorption_at_10_per_μm_eV": 5.35, "direct_absorption_at_589_nm_per_μm": 0, "efficiency_of_an_ideal_solar_cell_0.5_μm_thick_by_direct_absorption_percent": 0.0}, "ground_state": {"method": "r²SCAN", "program": "dft", "energy_above_hull_meV_per_atom": 0, "magnetic_order": "none"}, "notes_on_the_results": {"notes": ["Every transition is moved up by 1.41 eV, which makes the least direct gap 4.85 eV, as in HSE06. The band gap in HSE06 is 2.43 eV, and without phonons nothing is absorbed between the two.", "The transition across r²SCAN's least direct gap, at Γ, is allowed: its Kane energy 2|p|²/m is 3.38 eV, as a mean over polarisations. That is summed over the 3 transitions within about 0.03 eV of the lowest.", "Up to 12 eV, the mean ε₂, smoothed by 0.1 eV, has peaks of 3.7 at 6.1 eV, 1.6 at 7.2 eV, 0.74 at 9.7 eV and 1.6 at 11.5 eV.", "The index rises by 0.0201 from 656 to 486 nm, for an Abbe number of 34.6, which doesn't count, since with phonons the crystal would absorb some of that light across its indirect gap.", "Sunlight (AM1.5G) offers 7.1 mA/cm² above the band gap of 2.43 eV, of which a film 500 nm thick on a mirror, with no reflection at its front, absorbs 0.0 by direct transitions. With only the radiative loss of a perfect absorber with that gap, a film's efficiency would be 0.0%. With so indirect a gap a real film also absorbs with a phonon's help, as silicon does, and could be far more efficient.", "Spin–orbit coupling, which is left out, narrows the least direct gap by 0.08 eV, and may move the onsets by as much.", "The remaining notes are on the crystal's structure and ground state.", "The crystal's relaxation began in space group R-3c with 10 atoms in the primitive cell, and ended within 0.03 Å of the higher symmetry of space group Pm-3m."]}, "run_times": {"this_property": ["HSE06 single point (5 atoms, 256 k-points): 13 s on 16 vCPUs (Intel Xeon).", "r²SCAN single point with independent-particle optics (5 atoms, 256 k-points, 45 bands, k·p interpolation between the k-points): 14 s on 4 vCPUs (Intel Xeon).", "r²SCAN single point with independent-particle optics (5 atoms, 256 k-points, 1 k-point for the optics, 10 empty bands): 5 s on 4 vCPUs (Intel Xeon).", "Together these used 4.7 vCPU-minutes."]}}